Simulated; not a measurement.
{"series": "a molecule that passivates one dangling bond and frees an H atom (at H114, a dangling bond on Ge, backed by two Ge and one O) in a stack of Al₂O₃ on Ge(001), by the molecule", "what_changes": "the molecule", "about": "These values are gathered from the members' own records, and the series may have further members that aren't given here. A pair of members is compared in the methods that have both. The methods disagree on it if two put it in opposite orders, each by more than any stated margin, and it's otherwise too close to tell if one is within that margin. Signs are counted likewise. A percentage is null where the mean size is within the margin. Agreement between methods doesn't show that they're right.", "quantities": [{"quantity": "the barrier from the start, in eV", "methods_and_checks": ["Plane-wave PAW DFT, with waves that fade out about a cutoff of 510 eV and end at 561, the one k-point (¼, ¼, ¼) and 0.01 eV of Gaussian smearing. A learned potential proposed each route, and r²SCAN and HSE06 each relaxed its ends and its elastic band, unless a member's note says otherwise. The other hybrids are single points on HSE06's path, and the other functionals on r²SCAN's. Each member has its own lowest route, so the partner atoms can differ, as well as what the series changes. A route has a start and an end. Each is this route's own local minimum, with the reactants or the products side by side, and their lowest form can lie well under it. A site alone was relaxed once from the clean stack's structure, with no search for lower forms. Against 10 measured activation energies of H₂'s reaction with dangling bonds and of the H's loss, with zero-point terms, HSE06 was 0.35 eV off on average (16% of their size). That missed our marks, but beat predicting no change between like cases. The others' mean misses were: HISS 0.36 eV (17%), r²SCAN 0.39 eV (18%). At the Si and Ge of a channel, its barriers counted from H₂ in the gas were on average 0.33 eV too low (21%), and its energies to free an H atom 0.48 eV too high (18%). Some of the measured barriers count from H₂ dissolved in the oxide, which could move that first error by 0.1 eV (6%) either way. Those are all in Si, SiGe, SiC or SiO₂, and no other material's, passivant's or step's energy was checked. "], "members": [{"member": "HF", "note": "In HSE06 and r²SCAN the H that is given off ends bonded to O204, and not as a free atom. In HSE06 the start lies under 0.03 eV below the top, and so is hardly a minimum. In r²SCAN the start reacted as it relaxed, so it was relaxed again with Ge4–F243 held apart, at about a learned potential's distance. It is no minimum, and energies that count from it depend on that distance. In r²SCAN the program warned that the band's barrier is doubtful. In r²SCAN no point of the path is higher than its start, which stands for the top.", "HSE06": 0.0, "HISS": 0.02, "LC-ωPBE": 0.05, "r²SCAN": 0.0, "r²SCAN+rVV10": 0.0, "RPBE": 0.0}, {"member": "H₂", "note": "In HSE06 and r²SCAN the H that is given off ends bonded to Ge1, and not as a free atom. In HSE06 and r²SCAN the program warned that an end may lie above its minimum, which would make the barrier from it too low. In HSE06 the path passes a well of at least 0.61 eV, so it is more than one step, and only one of its tops was climbed. In HSE06 the path dips at least 0.52 eV under its start on that side of the top, so the barrier from that dip is higher. In r²SCAN the path passes a well of at least 0.55 eV, so it is more than one step, and only one of its tops was climbed. In r²SCAN the path dips at least 0.05 eV under its start on that side of the top, so the barrier from that dip is higher.", "HSE06": 0.94, "HISS": 1.01, "LC-ωPBE": 1.08, "r²SCAN": 0.92, "r²SCAN+rVV10": 0.92, "RPBE": 0.98}], "agreement": {"margin": 0.05, "all methods": {"on_each_member's_sign": {"agree": 1, "disagree": 0, "too_close_to_tell": 1}, "on_each_pair's_order": {"agree": 1, "disagree": 0}}, "HISS against HSE06": {"on_each_member's_sign": {"agree": 1, "disagree": 0, "too_close_to_tell": 1}, "on_each_pair's_order": {"agree": 1, "disagree": 0}, "mean_difference": 0.045, "mean_absolute_difference_as_percent_of_the_mean_size": 9.6, "mean_absolute_difference_in_changes_between_members_as_percent_of_their_mean_size": 5.3}, "LC-ωPBE against HSE06": {"on_each_member's_sign": {"agree": 1, "disagree": 0, "too_close_to_tell": 1}, "on_each_pair's_order": {"agree": 1, "disagree": 0}, "mean_difference": 0.095, "mean_absolute_difference_as_percent_of_the_mean_size": 20.2, "mean_absolute_difference_in_changes_between_members_as_percent_of_their_mean_size": 9.6}, "r²SCAN against HSE06": {"on_each_member's_sign": {"agree": 1, "disagree": 0, "too_close_to_tell": 1}, "on_each_pair's_order": {"agree": 1, "disagree": 0}, "mean_difference": -0.01, "mean_absolute_difference_as_percent_of_the_mean_size": 2.1, "mean_absolute_difference_in_changes_between_members_as_percent_of_their_mean_size": 2.1}, "r²SCAN+rVV10 against HSE06": {"on_each_member's_sign": {"agree": 1, "disagree": 0, "too_close_to_tell": 1}, "on_each_pair's_order": {"agree": 1, "disagree": 0}, "mean_difference": -0.01, "mean_absolute_difference_as_percent_of_the_mean_size": 2.1, "mean_absolute_difference_in_changes_between_members_as_percent_of_their_mean_size": 2.1}, "RPBE against HSE06": {"on_each_member's_sign": {"agree": 1, "disagree": 0, "too_close_to_tell": 1}, "on_each_pair's_order": {"agree": 1, "disagree": 0}, "mean_difference": 0.02, "mean_absolute_difference_as_percent_of_the_mean_size": 4.3, "mean_absolute_difference_in_changes_between_members_as_percent_of_their_mean_size": 4.3}}}, {"quantity": "the reverse barrier, in eV", "methods_and_checks": ["Plane-wave PAW DFT, with waves that fade out about a cutoff of 510 eV and end at 561, the one k-point (¼, ¼, ¼) and 0.01 eV of Gaussian smearing. A learned potential proposed each route, and r²SCAN and HSE06 each relaxed its ends and its elastic band, unless a member's note says otherwise. The other hybrids are single points on HSE06's path, and the other functionals on r²SCAN's. Each member has its own lowest route, so the partner atoms can differ, as well as what the series changes. A route has a start and an end. Each is this route's own local minimum, with the reactants or the products side by side, and their lowest form can lie well under it. A site alone was relaxed once from the clean stack's structure, with no search for lower forms. Against 10 measured activation energies of H₂'s reaction with dangling bonds and of the H's loss, with zero-point terms, HSE06 was 0.35 eV off on average (16% of their size). That missed our marks, but beat predicting no change between like cases. The others' mean misses were: HISS 0.36 eV (17%), r²SCAN 0.39 eV (18%). At the Si and Ge of a channel, its barriers counted from H₂ in the gas were on average 0.33 eV too low (21%), and its energies to free an H atom 0.48 eV too high (18%). Some of the measured barriers count from H₂ dissolved in the oxide, which could move that first error by 0.1 eV (6%) either way. Those are all in Si, SiGe, SiC or SiO₂, and no other material's, passivant's or step's energy was checked. "], "members": [{"member": "HF", "note": "In HSE06 and r²SCAN the H that is given off ends bonded to O204, and not as a free atom. In HSE06 the start lies under 0.03 eV below the top, and so is hardly a minimum. In r²SCAN the start reacted as it relaxed, so it was relaxed again with Ge4–F243 held apart, at about a learned potential's distance. It is no minimum, and energies that count from it depend on that distance. In r²SCAN the program warned that the band's barrier is doubtful. In r²SCAN no point of the path is higher than its start, which stands for the top.", "HSE06": 0.21, "HISS": 0.22, "LC-ωPBE": 0.12, "r²SCAN": 0.22, "r²SCAN+rVV10": 0.23, "RPBE": 0.22}, {"member": "H₂", "note": "In HSE06 and r²SCAN the H that is given off ends bonded to Ge1, and not as a free atom. In HSE06 and r²SCAN the program warned that an end may lie above its minimum, which would make the barrier from it too low. In HSE06 the path passes a well of at least 0.61 eV, so it is more than one step, and only one of its tops was climbed. In HSE06 the path dips at least 0.52 eV under its start on that side of the top, so the barrier from that dip is higher. In r²SCAN the path passes a well of at least 0.55 eV, so it is more than one step, and only one of its tops was climbed. In r²SCAN the path dips at least 0.05 eV under its start on that side of the top, so the barrier from that dip is higher.", "HSE06": 0.72, "HISS": 0.87, "LC-ωPBE": 1.05, "r²SCAN": 0.64, "r²SCAN+rVV10": 0.62, "RPBE": 0.53}], "agreement": {"margin": 0.05, "all methods": {"on_each_member's_sign": {"agree": 2, "disagree": 0}, "on_each_pair's_order": {"agree": 1, "disagree": 0}}, "HISS against HSE06": {"on_each_member's_sign": {"agree": 2, "disagree": 0}, "on_each_pair's_order": {"agree": 1, "disagree": 0}, "mean_difference": 0.08, "mean_absolute_difference_as_percent_of_the_mean_size": 17.2, "mean_absolute_difference_in_changes_between_members_as_percent_of_their_mean_size": 27.5}, "LC-ωPBE against HSE06": {"on_each_member's_sign": {"agree": 2, "disagree": 0}, "on_each_pair's_order": {"agree": 1, "disagree": 0}, "mean_difference": 0.12, "mean_absolute_difference_as_percent_of_the_mean_size": 45.2, "mean_absolute_difference_in_changes_between_members_as_percent_of_their_mean_size": 82.4}, "r²SCAN against HSE06": {"on_each_member's_sign": {"agree": 2, "disagree": 0}, "on_each_pair's_order": {"agree": 1, "disagree": 0}, "mean_difference": -0.035, "mean_absolute_difference_as_percent_of_the_mean_size": 9.7, "mean_absolute_difference_in_changes_between_members_as_percent_of_their_mean_size": 17.6}, "r²SCAN+rVV10 against HSE06": {"on_each_member's_sign": {"agree": 2, "disagree": 0}, "on_each_pair's_order": {"agree": 1, "disagree": 0}, "mean_difference": -0.04, "mean_absolute_difference_as_percent_of_the_mean_size": 12.9, "mean_absolute_difference_in_changes_between_members_as_percent_of_their_mean_size": 23.5}, "RPBE against HSE06": {"on_each_member's_sign": {"agree": 2, "disagree": 0}, "on_each_pair's_order": {"agree": 1, "disagree": 0}, "mean_difference": -0.09, "mean_absolute_difference_as_percent_of_the_mean_size": 21.5, "mean_absolute_difference_in_changes_between_members_as_percent_of_their_mean_size": 39.2}}}, {"quantity": "the reaction energy, in eV", "methods_and_checks": ["Plane-wave PAW DFT, with waves that fade out about a cutoff of 510 eV and end at 561, the one k-point (¼, ¼, ¼) and 0.01 eV of Gaussian smearing. A learned potential proposed each route, and r²SCAN and HSE06 each relaxed its ends and its elastic band, unless a member's note says otherwise. The other hybrids are single points on HSE06's path, and the other functionals on r²SCAN's. Each member has its own lowest route, so the partner atoms can differ, as well as what the series changes. A route has a start and an end. Each is this route's own local minimum, with the reactants or the products side by side, and their lowest form can lie well under it. A site alone was relaxed once from the clean stack's structure, with no search for lower forms. Against 10 measured activation energies of H₂'s reaction with dangling bonds and of the H's loss, with zero-point terms, HSE06 was 0.35 eV off on average (16% of their size). That missed our marks, but beat predicting no change between like cases. The others' mean misses were: HISS 0.36 eV (17%), r²SCAN 0.39 eV (18%). At the Si and Ge of a channel, its barriers counted from H₂ in the gas were on average 0.33 eV too low (21%), and its energies to free an H atom 0.48 eV too high (18%). Some of the measured barriers count from H₂ dissolved in the oxide, which could move that first error by 0.1 eV (6%) either way. Those are all in Si, SiGe, SiC or SiO₂, and no other material's, passivant's or step's energy was checked. "], "members": [{"member": "HF", "note": "In HSE06 and r²SCAN the H that is given off ends bonded to O204, and not as a free atom. In HSE06 the start lies under 0.03 eV below the top, and so is hardly a minimum. In r²SCAN the start reacted as it relaxed, so it was relaxed again with Ge4–F243 held apart, at about a learned potential's distance. It is no minimum, and energies that count from it depend on that distance. In r²SCAN the program warned that the band's barrier is doubtful. In r²SCAN no point of the path is higher than its start, which stands for the top.", "HSE06": -0.21, "HISS": -0.2, "LC-ωPBE": -0.07, "r²SCAN": -0.22, "r²SCAN+rVV10": -0.23, "RPBE": -0.22}, {"member": "H₂", "note": "In HSE06 and r²SCAN the H that is given off ends bonded to Ge1, and not as a free atom. In HSE06 and r²SCAN the program warned that an end may lie above its minimum, which would make the barrier from it too low. In HSE06 the path passes a well of at least 0.61 eV, so it is more than one step, and only one of its tops was climbed. In HSE06 the path dips at least 0.52 eV under its start on that side of the top, so the barrier from that dip is higher. In r²SCAN the path passes a well of at least 0.55 eV, so it is more than one step, and only one of its tops was climbed. In r²SCAN the path dips at least 0.05 eV under its start on that side of the top, so the barrier from that dip is higher.", "HSE06": 0.22, "HISS": 0.14, "LC-ωPBE": 0.03, "r²SCAN": 0.28, "r²SCAN+rVV10": 0.3, "RPBE": 0.45}], "agreement": {"margin": 0.05, "all methods": {"on_each_member's_sign": {"agree": 1, "disagree": 0, "too_close_to_tell": 1}, "on_each_pair's_order": {"agree": 1, "disagree": 0}}, "HISS against HSE06": {"on_each_member's_sign": {"agree": 2, "disagree": 0}, "on_each_pair's_order": {"agree": 1, "disagree": 0}, "mean_difference": -0.035, "mean_absolute_difference_as_percent_of_the_mean_size": 20.9, "mean_absolute_difference_in_changes_between_members_as_percent_of_their_mean_size": 20.9}, "LC-ωPBE against HSE06": {"on_each_member's_sign": {"agree": 1, "disagree": 0, "too_close_to_tell": 1}, "on_each_pair's_order": {"agree": 1, "disagree": 0}, "mean_difference": -0.025, "mean_absolute_difference_as_percent_of_the_mean_size": 76.7, "mean_absolute_difference_in_changes_between_members_as_percent_of_their_mean_size": 76.7}, "r²SCAN against HSE06": {"on_each_member's_sign": {"agree": 2, "disagree": 0}, "on_each_pair's_order": {"agree": 1, "disagree": 0}, "mean_difference": 0.025, "mean_absolute_difference_as_percent_of_the_mean_size": 16.3, "mean_absolute_difference_in_changes_between_members_as_percent_of_their_mean_size": 16.3}, "r²SCAN+rVV10 against HSE06": {"on_each_member's_sign": {"agree": 2, "disagree": 0}, "on_each_pair's_order": {"agree": 1, "disagree": 0}, "mean_difference": 0.03, "mean_absolute_difference_as_percent_of_the_mean_size": 23.3, "mean_absolute_difference_in_changes_between_members_as_percent_of_their_mean_size": 23.3}, "RPBE against HSE06": {"on_each_member's_sign": {"agree": 2, "disagree": 0}, "on_each_pair's_order": {"agree": 1, "disagree": 0}, "mean_difference": 0.11, "mean_absolute_difference_as_percent_of_the_mean_size": 55.8, "mean_absolute_difference_in_changes_between_members_as_percent_of_their_mean_size": 55.8}}}, {"quantity": "the top's height over the separated reactants, with the site neutral, any molecule in the gas and any carrier at the band edge of Ge, in eV", "methods_and_checks": ["Plane-wave PAW DFT, with waves that fade out about a cutoff of 510 eV and end at 561, the one k-point (¼, ¼, ¼) and 0.01 eV of Gaussian smearing. A learned potential proposed each route, and r²SCAN and HSE06 each relaxed its ends and its elastic band, unless a member's note says otherwise. The other hybrids are single points on HSE06's path, and the other functionals on r²SCAN's. Each member has its own lowest route, so the partner atoms can differ, as well as what the series changes. A route has a start and an end. Each is this route's own local minimum, with the reactants or the products side by side, and their lowest form can lie well under it. A site alone was relaxed once from the clean stack's structure, with no search for lower forms. Against 10 measured activation energies of H₂'s reaction with dangling bonds and of the H's loss, with zero-point terms, HSE06 was 0.35 eV off on average (16% of their size). That missed our marks, but beat predicting no change between like cases. The others' mean misses were: HISS 0.36 eV (17%), r²SCAN 0.39 eV (18%). At the Si and Ge of a channel, its barriers counted from H₂ in the gas were on average 0.33 eV too low (21%), and its energies to free an H atom 0.48 eV too high (18%). Some of the measured barriers count from H₂ dissolved in the oxide, which could move that first error by 0.1 eV (6%) either way. Those are all in Si, SiGe, SiC or SiO₂, and no other material's, passivant's or step's energy was checked. "], "members": [{"member": "HF", "note": "In HSE06 and r²SCAN the H that is given off ends bonded to O204, and not as a free atom. In HSE06 the start lies under 0.03 eV below the top, and so is hardly a minimum. In r²SCAN the start reacted as it relaxed, so it was relaxed again with Ge4–F243 held apart, at about a learned potential's distance. It is no minimum, and energies that count from it depend on that distance. In r²SCAN the program warned that the band's barrier is doubtful. In r²SCAN no point of the path is higher than its start, which stands for the top.", "HSE06": 0.21, "HISS": 0.15, "LC-ωPBE": 0.14, "r²SCAN": -0.01, "r²SCAN+rVV10": -0.19, "RPBE": 0.71}, {"member": "H₂", "note": "In HSE06 and r²SCAN the H that is given off ends bonded to Ge1, and not as a free atom. In HSE06 and r²SCAN the program warned that an end may lie above its minimum, which would make the barrier from it too low. In HSE06 the path passes a well of at least 0.61 eV, so it is more than one step, and only one of its tops was climbed. In HSE06 the path dips at least 0.52 eV under its start on that side of the top, so the barrier from that dip is higher. In r²SCAN the path passes a well of at least 0.55 eV, so it is more than one step, and only one of its tops was climbed. In r²SCAN the path dips at least 0.05 eV under its start on that side of the top, so the barrier from that dip is higher.", "HSE06": 1.31, "HISS": 1.29, "LC-ωPBE": 1.32, "r²SCAN": 1.23, "r²SCAN+rVV10": 1.12, "RPBE": 1.71}], "agreement": {"margin": 0.05, "all methods": {"on_each_member's_sign": {"agree": 1, "disagree": 1}, "on_each_pair's_order": {"agree": 1, "disagree": 0}}, "HISS against HSE06": {"on_each_member's_sign": {"agree": 2, "disagree": 0}, "on_each_pair's_order": {"agree": 1, "disagree": 0}, "mean_difference": -0.04, "mean_absolute_difference_as_percent_of_the_mean_size": 5.3, "mean_absolute_difference_in_changes_between_members_as_percent_of_their_mean_size": 3.6}, "LC-ωPBE against HSE06": {"on_each_member's_sign": {"agree": 2, "disagree": 0}, "on_each_pair's_order": {"agree": 1, "disagree": 0}, "mean_difference": -0.03, "mean_absolute_difference_as_percent_of_the_mean_size": 5.3, "mean_absolute_difference_in_changes_between_members_as_percent_of_their_mean_size": 7.3}, "r²SCAN against HSE06": {"on_each_member's_sign": {"agree": 1, "disagree": 0, "too_close_to_tell": 1}, "on_each_pair's_order": {"agree": 1, "disagree": 0}, "mean_difference": -0.15, "mean_absolute_difference_as_percent_of_the_mean_size": 19.7, "mean_absolute_difference_in_changes_between_members_as_percent_of_their_mean_size": 12.7}, "r²SCAN+rVV10 against HSE06": {"on_each_member's_sign": {"agree": 1, "disagree": 1}, "on_each_pair's_order": {"agree": 1, "disagree": 0}, "mean_difference": -0.295, "mean_absolute_difference_as_percent_of_the_mean_size": 38.8, "mean_absolute_difference_in_changes_between_members_as_percent_of_their_mean_size": 19.1}, "RPBE against HSE06": {"on_each_member's_sign": {"agree": 2, "disagree": 0}, "on_each_pair's_order": {"agree": 1, "disagree": 0}, "mean_difference": 0.45, "mean_absolute_difference_as_percent_of_the_mean_size": 59.2, "mean_absolute_difference_in_changes_between_members_as_percent_of_their_mean_size": 9.1}}}, {"quantity": "the reaction energy between the separated reactants and products, in eV", "methods_and_checks": ["Plane-wave PAW DFT, with waves that fade out about a cutoff of 510 eV and end at 561, the one k-point (¼, ¼, ¼) and 0.01 eV of Gaussian smearing. A learned potential proposed each route, and r²SCAN and HSE06 each relaxed its ends and its elastic band, unless a member's note says otherwise. The other hybrids are single points on HSE06's path, and the other functionals on r²SCAN's. Each member has its own lowest route, so the partner atoms can differ, as well as what the series changes. A route has a start and an end. Each is this route's own local minimum, with the reactants or the products side by side, and their lowest form can lie well under it. A site alone was relaxed once from the clean stack's structure, with no search for lower forms. Against 10 measured activation energies of H₂'s reaction with dangling bonds and of the H's loss, with zero-point terms, HSE06 was 0.35 eV off on average (16% of their size). That missed our marks, but beat predicting no change between like cases. The others' mean misses were: HISS 0.36 eV (17%), r²SCAN 0.39 eV (18%). At the Si and Ge of a channel, its barriers counted from H₂ in the gas were on average 0.33 eV too low (21%), and its energies to free an H atom 0.48 eV too high (18%). Some of the measured barriers count from H₂ dissolved in the oxide, which could move that first error by 0.1 eV (6%) either way. Those are all in Si, SiGe, SiC or SiO₂, and no other material's, passivant's or step's energy was checked. "], "members": [{"member": "HF", "note": "In HSE06 and r²SCAN the H that is given off ends bonded to O204, and not as a free atom. In HSE06 the start lies under 0.03 eV below the top, and so is hardly a minimum. In r²SCAN the start reacted as it relaxed, so it was relaxed again with Ge4–F243 held apart, at about a learned potential's distance. It is no minimum, and energies that count from it depend on that distance. In r²SCAN the program warned that the band's barrier is doubtful. In r²SCAN no point of the path is higher than its start, which stands for the top.", "HSE06": 1.83, "HISS": 1.64, "LC-ωPBE": 1.43, "r²SCAN": 1.68, "r²SCAN+rVV10": 1.58, "RPBE": 2.32}, {"member": "H₂", "note": "In HSE06 and r²SCAN the H that is given off ends bonded to Ge1, and not as a free atom. In HSE06 and r²SCAN the program warned that an end may lie above its minimum, which would make the barrier from it too low. In HSE06 the path passes a well of at least 0.61 eV, so it is more than one step, and only one of its tops was climbed. In HSE06 the path dips at least 0.52 eV under its start on that side of the top, so the barrier from that dip is higher. In r²SCAN the path passes a well of at least 0.55 eV, so it is more than one step, and only one of its tops was climbed. In r²SCAN the path dips at least 0.05 eV under its start on that side of the top, so the barrier from that dip is higher.", "HSE06": 1.65, "HISS": 1.49, "LC-ωPBE": 1.35, "r²SCAN": 1.76, "r²SCAN+rVV10": 1.72, "RPBE": 2.06}], "agreement": {"margin": 0.05, "all methods": {"on_each_member's_sign": {"agree": 2, "disagree": 0}, "on_each_pair's_order": {"agree": 0, "disagree": 1}}, "HISS against HSE06": {"on_each_member's_sign": {"agree": 2, "disagree": 0}, "on_each_pair's_order": {"agree": 1, "disagree": 0}, "mean_difference": -0.175, "mean_absolute_difference_as_percent_of_the_mean_size": 10.1, "mean_absolute_difference_in_changes_between_members_as_percent_of_their_mean_size": 16.7}, "LC-ωPBE against HSE06": {"on_each_member's_sign": {"agree": 2, "disagree": 0}, "on_each_pair's_order": {"agree": 1, "disagree": 0}, "mean_difference": -0.35, "mean_absolute_difference_as_percent_of_the_mean_size": 20.1, "mean_absolute_difference_in_changes_between_members_as_percent_of_their_mean_size": 55.6}, "r²SCAN against HSE06": {"on_each_member's_sign": {"agree": 2, "disagree": 0}, "on_each_pair's_order": {"agree": 0, "disagree": 1}, "mean_difference": -0.02, "mean_absolute_difference_as_percent_of_the_mean_size": 7.5, "mean_absolute_difference_in_changes_between_members_as_percent_of_their_mean_size": 144.4}, "r²SCAN+rVV10 against HSE06": {"on_each_member's_sign": {"agree": 2, "disagree": 0}, "on_each_pair's_order": {"agree": 0, "disagree": 1}, "mean_difference": -0.09, "mean_absolute_difference_as_percent_of_the_mean_size": 9.2, "mean_absolute_difference_in_changes_between_members_as_percent_of_their_mean_size": 177.8}, "RPBE against HSE06": {"on_each_member's_sign": {"agree": 2, "disagree": 0}, "on_each_pair's_order": {"agree": 1, "disagree": 0}, "mean_difference": 0.45, "mean_absolute_difference_as_percent_of_the_mean_size": 25.9, "mean_absolute_difference_in_changes_between_members_as_percent_of_their_mean_size": 44.4}}}]}